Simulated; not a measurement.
{"formula": "Ca5Rh2Au", "space_group": "I4/mcm", "property": "Mössbauer parameters", "of": {"nucleus": "197Au"}, "method": {"name": "r²SCAN", "program": "dft", "known_error": "Those of linear gold(I) were 11 to 38% too small, and those of square-planar gold(III) up to 1.9 mm/s off, most of all where the measured one is near zero."}, "notes": ["Spin–orbit coupling is left out, which can move the gradients at and beside Au. In our tests it moved some heavy elements' by next to nothing, and Bi's in Bi₂Se₃ by over half.", "The line was fitted to shifts from −1.47 to +2.45 mm/s, so one outside that range may be further off."], "structure": {"cell": {"a": 7.652, "c": 14.053}, "sites": [["Ca", "4c", 0, 0, 0], ["Ca", "16l", 0.1697, 0.6697, 0.1361], ["Rh", "8h", 0.377, 0.877, 0], ["Au", "4a", 0, 0, 0.25]], "relaxed_in": "r²SCAN", "starting_structure": "a guess, made by putting other elements into another crystal's structure, and relaxing or resizing it with learned potentials"}, "values": {"sites": {"Au": {"isomer_shift_mm_per_s": null, "quadrupole_splitting_mm_per_s": 0.36, "Vzz_1e21_V_per_m2": 3.42, "asymmetry": 0, "Vzz_axis": "along c (towards a neighbouring Ca)"}}}, "ground_state": {"method": "r²SCAN", "program": "dft", "energy_above_hull_meV_per_atom": 0, "magnetic_order": "none"}, "notes_on_the_results": {"notes": ["The parameters are for atoms at rest. Velocities are for the γ ray of 77.3 keV. The splitting has the sign of eQVzz, for the ground level's tabulated quadrupole moment Q of +547 mb (Stone, IAEA, INDC(NDS)-0833, 2021).", "At Au the isomer shift comes out as +6.63 mm/s.", "By Löwdin's projections in the DFT code, Au's d orbitals hold 9.73 electrons, and dxy + dx²−y² − (dxz + dyz)/2 − dz² is 0.00, with z along the axis of Vzz. These counts move charge from anions to cations, so they compare only between sites with like neighbours, and to about 0.03 electron. A positive imbalance makes Vzz more positive, but uneven p orbitals, which aren't counted, often outweigh it.", "The isomer shift is against a source in Pt, from the density at the nucleus by a straight line that is fitted to the measured shifts of 12 sites. It misses those by nearly a fifth of their range, so the shift isn't given as a value."]}, "run_times": {"this_property": ["r²SCAN single point with electric field gradients (16 atoms, 432 k-points): 2.5 min on 4 vCPUs (Intel Xeon).", "r²SCAN single point with electric field gradients on a coarser k-mesh as a check (16 atoms, 245 k-points): 94 s on 4 vCPUs (Intel Xeon).", "r²SCAN single point (16 atoms, 245 k-points): 18 s on 16 vCPUs (AMD EPYC).", "Together these used 21 vCPU-minutes."]}}